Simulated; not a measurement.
{"formula": "Fe3Ni2", "space_group": "Immm", "property": "orbital make-up of the electronic states", "method": {"name": "r²SCAN, with Löwdin's projections of the states", "program": "our DFT code", "known_error": "In our tests on 61 crystals, our DFT code and VASP agreed within 0.05 eV on a centre and 1 point on a share nine times in ten, but another choice of orbitals often changes a share by 10 to 60% of itself, and typically moves a centre by 0.1 eV, or by 0.3 for an early metal's d and 0.7 for a metal's p."}, "notes": ["Our DFT code projects the states on free atoms' orbitals, made orthogonal by Löwdin's method, and our own script averages over energy, so counts and shares are approximate.", "A shell's centre is the mean energy of the middle 80% of its filled states, over all its element's atoms, and its marks are the means around their 10% and 90% points. Its count includes its share of the bonds, so a formally empty shell has one too.", "Energies are from the Fermi level, and states are counted down to −12 eV. A shell may have gaps between its marks, so its centre is a mean and needn't be a level. Weight in a distant band can pull a mark far out, and the centre too.", "Densities of states are of both spins, and are converged to about 5%, except beside narrow peaks and in dips. Those at the Fermi level are averaged over about 0.1 eV, so beside a steep edge they take in its tail.", "The rest of the states lies in shells that aren't named, such as most elements' outer s, or in no orbital, as between the atoms. Most metals' empty p shells aren't projected on, so their neighbours' counts and shares take in part of that weight.", "The remaining notes are on the crystal's structure and ground state.", "r²SCAN puts the magnetic metals Cr, Fe and Co too low in energy beside many of their compounds, so one that has been made can seem unstable, most of all where that element is among its competing phases.", "r²SCAN can give a metal moments that are too large, or that the real one lacks, and can choose the wrong order."], "caution": "The crystal's structure or ground state is in some doubt; see the notes after the results.", "structure": {"cell": {"a": 2.568, "b": 3.358, "c": 13.245}, "sites": [["Fe", "2a", 0, 0, 0], ["Fe", "4i", 0, 0, 0.1987], ["Ni", "4i", 0, 0, 0.4018]], "relaxed_in": "r²SCAN", "starting_structure": "a calculated one from the Alexandria database"}, "values": {"filled_shells": {"Fe 3d": {"electrons_per_atom": 6.7, "centre_eV": -3.08, "lower_mark_eV": -5.1, "upper_mark_eV": -1.1}, "Ni 3d": {"electrons_per_atom": 8.8, "centre_eV": -2.55, "lower_mark_eV": -4.4, "upper_mark_eV": -1.2}}, "states_at_the_fermi_level_per_eV_per_atom": 0.64, "mean_states_per_eV_per_atom_in_ranges_from_the_fermi_level": {"−1.5 to 0 eV": 0.93, "−0.3 to 0 eV": 0.62, "0 to 0.3 eV": 0.64, "0 to 1.5 eV": 0.88}, "shares_at_the_fermi_level_percent": {"Fe 3d": 57, "Ni 3d": 26, "the rest": 17}, "states_at_the_fermi_level_per_eV_per_atom_of_its_element": {"Fe 3d": 0.6, "Ni 3d": 0.41}}, "ground_state": {"method": "r²SCAN", "program": "our DFT code", "energy_above_hull_meV_per_atom": 37, "magnetic_order": "ferromagnetic"}, "notes_on_the_results": {"notes": ["Within 1.5 eV of the Fermi level the density of states, per eV and atom and averaged over about 0.1 eV, is highest (2.04) at the lower end of that range. Within 1.5 eV of the Fermi level it is lowest (0.61) at −0.10 eV.", "The remaining notes are on the crystal's structure and ground state.", "Another structure of this formula, one from the Materials Project in space group P4/mmm, lies 18 meV per atom below the crystal."]}, "run_times": {"this_property": ["Our DFT code, r²SCAN single point with density of states (5 atoms, 14×14×14 k-mesh, 26×26×26 k-mesh for the density of states, spin-polarised): 82 s on 16 vCPUs (AMD EPYC)."]}}